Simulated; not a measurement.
{"material": "amorphous SiO₂/largely crystalline HfO₂ with an oxide layer of 75% Mg and 25% Li", "family": "dipole layers between amorphous silica and largely crystalline hafnia", "design": {"dopant": "Mg", "codopant": "Li", "share": 25}, "added_cations_1e14_per_cm2": {"Li": 1.81, "Mg": 5.44}, "method": "Learned potentials made this structure. NEP89 quenched the two films, and PET-MAD relaxed them, and then, with every mass set to 25 u, melted the middle of the stack at 5000 K, held it at 3200 K for 4.5 ps, cooled it to 1400 K in 9 ps and then to 100 K, and relaxed it. r²SCAN at 500 eV (PAW, Γ point, dipole correction) then relaxed it for up to 12 steps, towards 0.12 eV/Å. Atoms tagged 0 stayed where the potentials put them, and those tagged 2 moved as one body. The undoped stacks' and crystalline oxides' values were calculated beforehand in the DFT code, with the same PAW files. A threshold shift is the vacuum step of a blank, which is the same stack with a layer of HfO₂, less this stack's.", "check_against_measurements": "This method missed its check: for six elements, differences between mean shifts were 0.32 V off, where 0.25 was allowed and predicting no change gives 0.44. That supports a large change's direction, and not its size. The other quantities are unchecked. No measured shift was compared for Li.", "limits": "There is no silicon channel, gate metal or fixed charge, and the layer was put at the interface by hand. The potentials have no explicit long-range electrostatics. PET-MAD's energies favour large dipoles more than r²SCAN's do, so it probably exaggerates differences between layers. The slab's free faces can set its gap. The melt's height is fixed by an assumed volume for each oxide, which the added thickness mostly repeats.", "note": "This is one small glass. Its step scatters from glass to glass by 0.6 to 1.2 V, depending on the layer, so only the mean of many is a prediction. A state's shares are as the DFT code divides it among the atoms, and another division would give other shares.", "zero_of_the_shifts": "The blank only adds HfO₂ to HfO₂, which should shift nothing, yet its vacuum step lies 0.26 ± 0.05 V from that of the stack with no layer, for an unknown cause. So the zero of these shifts is unsure by about that much, and those from the blank were mostly more negative than the measured ones.", "threshold_shift_of_all_cells_V": {"mean": -0.521, "standard_error": 0.086, "cells": 126, "mean_from_the_stack_with_no_layer": -0.262}, "r2SCAN": {"vacuum_step_hafnia_less_silica_eV": 0.003, "slab_gap_eV": 3.898, "highest_filled_state_shares": {"O": 0.96, "Si": 0.0, "Hf": 0.04, "Mg": 0.0, "Li": 0.0}, "lowest_empty_state_shares": {"O": 0.62, "Si": 0.14, "Hf": 0.05, "Mg": 0.17, "Li": 0.02}, "threshold_shift_V": -0.777, "largest_force_left_eV_per_angstrom": 0.088, "dopants": {"Li": {"effective_coordination_number": 3.76, "oxygen_bond_angstrom": 2.033, "share_of_its_oxygens_on_Si": 0.38, "share_of_its_oxygens_on_Hf": 0.75}, "Mg": {"effective_coordination_number": 3.93, "oxygen_bond_angstrom": 2.035, "share_of_its_oxygens_on_Si": 0.61, "share_of_its_oxygens_on_Hf": 0.5}}, "Si_O_Si_bridges": 41, "oxygens_on_one_Si": 14, "O_O_bonds": 0}, "structure_from_the_learned_potentials": {"cell_angstrom": [10.5, 10.5, 28.0], "elements": "O O O O O O Si O O O O Si O Si O O O O O O Si Si O O O Si O O Si Si O O Si O O O Si Si O O O Si O Si O Si O O O O O Si Si Si O O Si Si O Si O Si O Si O O O Si O O O Si O O O Hf O O O Hf Hf Hf O O O Hf Hf O O O O O O O O O O O Hf O O Hf O Hf O Hf O O Hf Hf O O Hf O O Hf Hf Hf O O O O O Hf Hf Hf O O O O O O Hf O O O Hf Hf O O Hf Hf O O O Mg Li Mg Mg O Mg O Mg Li Mg O O O O", "tags": "100011010110110101000100011010111101001101001011100110001101101100100010121122221211212212122221111112212112212121122112222121111212211211122212111111111111111", "positions_angstrom": [[1.142, 5.54, 10.176], [0.661, 9.747, 8.301], [6.392, 0.08, 6.036], [7.056, 6.276, 7.926], [0.134, 3.188, 11.136], [6.575, 4.166, 9.59], [3.548, 4.322, 8.547], [9.18, 4.508, 17.045], [1.014, 5.761, 5.678], [8.095, 6.619, 12.521], [2.893, 7.617, 14.104], [2.032, 4.522, 5.977], [3.909, 6.005, 12.437], [6.994, 9.241, 10.059], [0.21, 8.219, 6.183], [8.791, 2.079, 9.61], [8.786, 9.761, 7.025], [3.808, 5.224, 9.872], [6.623, 9.384, 8.45], [3.448, 2.837, 9.195], [7.683, 5.137, 8.856], [5.31, 0.603, 11.648], [4.848, 4.446, 7.578], [6.923, 8.059, 6.1], [3.56, 4.6, 5.325], [0.608, 6.945, 9.581], [5.217, 3.918, 11.786], [0.083, 6.417, 8.089], [1.726, 9.755, 9.504], [8.781, 2.547, 8.05], [7.124, 7.612, 10.334], [7.841, 8.556, 14.25], [4.121, 0.188, 16.928], [3.787, 0.913, 11.938], [0.452, 0.403, 5.922], [2.475, 3.877, 11.696], [10.4, 6.648, 6.479], [6.131, 1.59, 6.603], [9.939, 7.586, 10.626], [5.647, 7.486, 13.84], [1.228, 3.154, 5.528], [7.307, 7.068, 13.897], [7.602, 1.926, 7.162], [0.953, 1.858, 6.489], [1.8, 8.095, 9.682], [5.069, 4.354, 5.971], [8.617, 5.555, 10.108], [5.643, 9.709, 10.87], [7.846, 3.165, 11.763], [2.431, 1.623, 7.098], [10.278, 2.245, 7.543], [0.943, 4.59, 11.473], [9.197, 2.358, 11.157], [3.51, 1.493, 8.29], [5.62, 2.829, 5.651], [5.017, 1.381, 7.756], [4.148, 6.634, 13.928], [6.419, 3.257, 10.909], [8.871, 6.285, 5.993], [3.882, 4.765, 11.439], [1.153, 0.023, 10.804], [7.275, 6.494, 6.334], [4.268, 5.524, 15.091], [8.436, 6.928, 10.952], [2.263, 4.556, 7.589], [8.531, 4.134, 7.918], [8.346, 9.813, 10.648], [10.399, 9.663, 6.855], [6.222, 5.468, 5.579], [3.064, 0.186, 9.1], [1.806, 9.011, 16.683], [7.186, 9.444, 6.915], [0.368, 8.983, 13.731], [4.033, 10.363, 22.663], [4.031, 1.588, 19.119], [7.569, 0.334, 17.373], [9.27, 2.716, 20.661], [7.53, 7.923, 22.617], [7.536, 10.366, 22.666], [5.781, 3.964, 22.245], [5.65, 2.694, 18.558], [7.532, 1.306, 21.14], [2.71, 1.066, 17.084], [7.187, 1.496, 19.013], [4.031, 2.67, 22.612], [0.77, 0.086, 17.393], [4.036, 6.55, 21.14], [9.283, 0.186, 20.852], [4.113, 6.918, 18.944], [4.03, 5.114, 22.671], [0.35, 5.807, 15.164], [2.276, 2.71, 20.66], [0.536, 5.11, 22.675], [9.278, 7.964, 20.66], [5.785, 0.187, 20.848], [8.828, 3.171, 14.516], [7.551, 9.348, 18.859], [6.36, 9.3, 16.641], [2.338, 2.613, 18.516], [7.54, 6.771, 18.94], [1.176, 3.677, 17.158], [5.785, 9.215, 22.238], [5.778, 2.714, 20.657], [4.254, 5.596, 17.113], [7.531, 5.115, 22.675], [0.415, 5.654, 17.044], [5.816, 6.849, 17.001], [0.526, 2.668, 22.616], [9.28, 3.965, 22.25], [5.845, 8.231, 18.482], [5.784, 5.434, 20.856], [8.598, 2.008, 17.007], [7.533, 6.554, 21.145], [7.696, 0.452, 15.122], [4.144, 10.112, 15.365], [2.286, 9.212, 22.238], [0.536, 6.548, 21.143], [10.011, 2.787, 16.017], [3.884, 3.966, 18.21], [2.292, 7.959, 20.653], [7.525, 2.672, 22.618], [4.04, 7.921, 22.611], [9.284, 5.438, 20.863], [2.27, 7.975, 18.455], [4.032, 1.301, 21.138], [9.318, 8.286, 18.621], [0.571, 6.73, 18.94], [6.33, 4.208, 17.307], [0.722, 1.457, 18.895], [0.541, 7.918, 22.61], [2.409, 6.396, 17.123], [2.284, 5.432, 20.853], [9.284, 9.217, 22.243], [4.116, 9.444, 18.056], [9.361, 9.781, 17.071], [0.534, 10.359, 22.669], [7.668, 5.829, 17.068], [6.163, 9.732, 14.68], [9.306, 7.093, 17.021], [2.281, 0.184, 20.849], [0.532, 1.3, 21.142], [2.282, 3.964, 22.246], [5.448, 1.229, 17.019], [5.785, 7.963, 20.653], [5.985, 1.739, 10.65], [2.246, 9.32, 14.761], [7.401, 3.197, 15.99], [10.0, 9.83, 11.74], [0.935, 7.006, 13.768], [0.362, 5.446, 12.646], [7.93, 1.688, 13.52], [0.625, 9.234, 18.925], [2.217, 1.696, 11.29], [9.418, 5.002, 14.003], [9.468, 9.722, 14.976], [0.27, 0.946, 15.598], [6.168, 0.598, 13.073], [9.391, 1.193, 12.242], [7.597, 5.935, 14.982]]}, "structure_after_r2SCAN": {"cell_angstrom": [10.5, 10.5, 28.0], "elements": "O O O O O O Si O O O O Si O Si O O O O O O Si Si O O O Si O O Si Si O O Si O O O Si Si O O O Si O Si O Si O O O O O Si Si Si O O Si Si O Si O Si O Si O O O Si O O O Si O O O Hf O O O Hf Hf Hf O O O Hf Hf O O O O O O O O O O O Hf O O Hf O Hf O Hf O O Hf Hf O O Hf O O Hf Hf Hf O O O O O Hf Hf Hf O O O O O O Hf O O O Hf Hf O O Hf Hf O O O Mg Li Mg Mg O Mg O Mg Li Mg O O O O", "tags": "100011010110110101000100011010111101001101001011100110001101101100100010121122221211212212122221111112212112212121122112222121111212211211122212111111111111111", "positions_angstrom": [[1.174, 5.569, 10.124], [0.661, 9.747, 8.301], [6.392, 0.08, 6.036], [7.056, 6.276, 7.926], [0.115, 3.277, 11.122], [6.54, 4.208, 9.553], [3.548, 4.322, 8.547], [9.12, 4.866, 16.871], [1.014, 5.761, 5.678], [8.141, 6.805, 12.494], [2.865, 7.926, 13.846], [2.032, 4.522, 5.977], [3.885, 6.162, 12.316], [6.976, 9.281, 10.06], [0.21, 8.219, 6.183], [8.796, 2.101, 9.608], [8.786, 9.761, 7.025], [3.808, 5.253, 9.838], [6.623, 9.384, 8.45], [3.448, 2.837, 9.195], [7.683, 5.137, 8.856], [5.257, 0.705, 11.571], [4.848, 4.446, 7.578], [6.923, 8.059, 6.1], [3.56, 4.6, 5.325], [0.628, 6.976, 9.556], [5.193, 3.999, 11.78], [0.083, 6.417, 8.089], [1.72, 9.78, 9.511], [8.781, 2.547, 8.05], [7.101, 7.654, 10.307], [7.789, 8.82, 14.132], [4.051, 0.568, 16.752], [3.724, 0.948, 11.886], [0.452, 0.403, 5.922], [2.466, 3.956, 11.694], [10.4, 6.648, 6.479], [6.131, 1.59, 6.603], [9.941, 7.622, 10.541], [5.605, 7.742, 13.653], [1.228, 3.154, 5.528], [7.258, 7.332, 13.792], [7.602, 1.926, 7.162], [0.953, 1.858, 6.489], [1.819, 8.124, 9.688], [5.069, 4.354, 5.971], [8.588, 5.588, 10.116], [5.633, 9.788, 10.853], [7.791, 3.233, 11.698], [2.431, 1.623, 7.098], [10.278, 2.245, 7.543], [0.944, 4.673, 11.448], [9.175, 2.449, 11.141], [3.51, 1.493, 8.29], [5.62, 2.829, 5.651], [5.017, 1.381, 7.756], [4.106, 6.911, 13.754], [6.357, 3.318, 10.87], [8.871, 6.285, 5.993], [3.864, 4.853, 11.418], [1.119, 0.099, 10.762], [7.275, 6.494, 6.334], [4.187, 5.856, 14.96], [8.44, 7.003, 10.904], [2.263, 4.556, 7.589], [8.531, 4.134, 7.918], [8.34, 9.847, 10.628], [10.399, 9.663, 6.855], [6.222, 5.468, 5.579], [3.064, 0.186, 9.1], [1.738, 9.382, 16.487], [7.186, 9.444, 6.915], [0.31, 9.257, 13.567], [3.957, 10.788, 22.477], [3.949, 1.975, 18.929], [7.508, 0.714, 17.225], [9.194, 3.142, 20.476], [7.454, 8.348, 22.432], [7.46, 10.791, 22.48], [5.705, 4.389, 22.06], [5.572, 3.071, 18.384], [7.456, 1.731, 20.955], [2.649, 1.457, 16.88], [7.124, 1.905, 18.829], [3.955, 3.096, 22.427], [0.714, 0.47, 17.203], [3.96, 6.976, 20.954], [9.207, 0.612, 20.666], [4.042, 7.316, 18.764], [3.954, 5.539, 22.485], [0.243, 6.225, 15.004], [2.2, 3.135, 20.475], [0.46, 5.535, 22.49], [9.202, 8.389, 20.474], [5.709, 0.613, 20.663], [8.795, 3.52, 14.342], [7.492, 9.743, 18.704], [6.284, 9.658, 16.514], [2.272, 3.006, 18.329], [7.457, 7.169, 18.781], [1.126, 4.068, 16.953], [5.709, 9.641, 22.052], [5.702, 3.139, 20.472], [4.178, 5.983, 16.976], [7.455, 5.54, 22.489], [0.342, 6.039, 16.875], [5.752, 7.221, 16.838], [0.45, 3.093, 22.43], [9.204, 4.39, 22.064], [5.783, 8.614, 18.317], [5.708, 5.86, 20.67], [8.535, 2.364, 16.801], [7.457, 6.979, 20.96], [7.628, 0.729, 14.996], [4.086, 10.443, 15.202], [2.21, 9.638, 22.052], [0.46, 6.973, 20.957], [9.97, 3.151, 15.857], [3.815, 4.355, 18.054], [2.216, 8.385, 20.468], [7.449, 3.097, 22.432], [3.964, 8.346, 22.425], [9.208, 5.863, 20.677], [2.204, 8.369, 18.268], [3.956, 1.727, 20.952], [9.26, 8.678, 18.442], [0.493, 7.131, 18.75], [6.267, 4.573, 17.158], [0.651, 1.862, 18.682], [0.465, 8.344, 22.424], [2.338, 6.785, 16.95], [2.208, 5.857, 20.667], [9.208, 9.642, 22.057], [4.033, 9.833, 17.884], [9.305, 10.154, 16.906], [0.458, 10.784, 22.483], [7.597, 6.18, 16.953], [6.107, 10.004, 14.567], [9.214, 7.463, 16.858], [2.205, 0.609, 20.664], [0.456, 1.725, 20.957], [2.206, 4.389, 22.06], [5.38, 1.595, 16.84], [5.709, 8.388, 20.468], [5.885, 1.829, 10.535], [2.223, 9.612, 14.584], [7.371, 3.622, 15.834], [9.972, 9.965, 11.756], [0.909, 7.292, 13.576], [0.375, 5.601, 12.565], [7.885, 1.966, 13.475], [0.573, 9.635, 18.737], [2.166, 1.771, 11.264], [9.344, 5.353, 13.873], [9.42, 10.017, 14.842], [0.204, 1.301, 15.398], [6.138, 0.834, 12.955], [9.351, 1.311, 12.245], [7.491, 6.202, 14.882]]}, "run_times": ["melt and quench of 2 cells with the learned potential PET-MAD, 64 runs (159 atoms): 2,486 to 4,878 s each on 4 vCPUs (AMD EPYC, Intel Xeon).", "r²SCAN relaxation, 127 runs (159 atoms): 87 to 1,360 s each on 16 vCPUs (AMD EPYC, Intel Xeon).", "HSE06 single point, 4 runs (159 atoms): 569 to 758 s each on 16 vCPUs (Intel Xeon)."]}